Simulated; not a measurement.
{"formula": "SrS3", "space_group": "Aea2", "property": "point defect", "of": {"defect": "O on S's site", "site": ["S", "8b", 0.1394, 0.1673, 0.6405]}, "method": {"name": "HSE06 supercell at one k-point, with the atoms held where r²SCAN+rVV10 left them after a search in PBEsol, and corrected for its size", "program": "VASP 6.6.1, with our DFT code for the band gap and the permittivities, and pydefect 0.10.1 for the correction"}, "notes": ["Charges from +2 to −2 were calculated, in a supercell of 48 atoms whose images lie 10.6 Å apart. There, at one mean-value k-point, away from Γ, VASP relaxed 17 defect structures with PBEsol, and then, with r²SCAN+rVV10, the best at each charge that the defect held. A relaxation stops, often at its first step in the second functional, once it is predicted to gain under 4 meV more in the first or 8 meV in the second, and that gain is counted. One that runs out of steps may have up to 50 meV left. The size correction (after Kumagai and Oba) uses a static permittivity of 8.0 to 15.8 by axis. Of two sites it is on the one that is lowest at a charge of 0, by 1.40 eV in PBEsol. Its other charges were started only there, and on another site its levels may differ.", "An electron that might trap itself beside it wasn't sought. Only the nearest neighbours are listed, so longer bonds may be left out.", "The remaining notes are on the crystal's structure and ground state.", "A real form can lie above another if it is made at high pressure or temperature. DFT can also misrank two forms, as r²SCAN puts rutile above anatase, and hcp Co above bcc.", "The gap in r²SCAN+rVV10 is typically 20 to 30% too narrow, by our tests."], "caution": "Some of these results are doubtful; see the notes after them.", "values": {"host_band_gap_eV": 2.02, "stable_charges": null, "transition_levels": [{"charges": "0/-2", "above_valence_band_eV": null, "below_conduction_band_eV": null}]}, "structure": {"cell": {"a": 6.825, "b": 8.121, "c": 7.088}, "sites": [["Sr", "4a", 0, 0, 0], ["S", "4a", 0, 0, 0.4635], ["S", "8b", 0.1394, 0.1673, 0.6405]], "relaxed_in": "r²SCAN+rVV10", "starting_structure": "a calculated one from the Materials Project"}, "ground_state": {"method": "r²SCAN+rVV10", "program": "our DFT code", "energy_above_hull_meV_per_atom": 22, "magnetic_order": "none"}, "notes_on_the_results": {"notes": ["VASP then ran HSE06 on three of the defect's structures and on the perfect cell, with the atoms held. Those are the states that were stable in r²SCAN or might become so, and the hybrid hasn't tested any other charge. The valence-band top is the perfect cell's highest level, moved by r²SCAN's step from its k-point to the true top, and the gap of 2.0 eV is HSE06's by our DFT code.", "The study in r²SCAN has these doubts. At a charge of −2, but for the move of the conduction-band bottom to HSE06's, electrons are bound hardly more deeply than in the perfect crystal, if at all, and may lie on the host. So that charge isn't counted. Whether a charge more negative than 0 is stable isn't known, since that turns on an energy that this method can't give. The hybrid ran only on its structures, so a level beside a charge of −2 isn't settled here either.", "As the Fermi level rises through the gap, the defect's charge seems to go from 0 to −2. (0/−2) isn't settled, and came out 1.14 eV above the valence-band top and 0.89 eV below the conduction-band bottom. It takes more than one electron at once (negative U), and there the charge −1 lies 0.25 eV higher. No positive state was found to be stable in the gap.", "Counting from the valence-band top, the study from r²SCAN+rVV10's energies, in the same gap, has (0/−2) at 1.03 eV. Not all of that study's levels are settled.", "At a charge of 0, it has 1 S at 1.65 Å, where S had 1 S at 2.08 Å, and lies 0.3 Å off the site. At a charge of −2, it has 4 Sr at 2.42 to 2.51 Å, where S had 1 S at 2.08 Å (of which 1 S is now 3.35 Å away), and lies 1.1 Å off the site, and 3 Sr atoms have moved 0.8 to 0.9 Å towards the defect's site.", "The remaining notes are on the crystal's structure and ground state.", "Another structure of this formula, one built by analogy with a form of BaS₃, in space group P-42_1m, lies 10 meV per atom below the crystal."], "on_the_method": {"known_error": "This sort of defect wasn't checked systematically, but donors' levels deeper than 0.1 eV were 0.3 eV from measured ones on average, and anion vacancies' 0.5 eV."}}, "run_times": {"this_property": ["Our DFT code, r²SCAN single point, 2 runs (8 atoms): 5 s (60 k-points) and 8 s (192 k-points) on 4 vCPUs.", "Our DFT code, r²SCAN single point with band energies (8 atoms, 60 k-points, bands at 79 k-points): 7 s on 16 vCPUs (Intel Xeon).", "Our DFT code, r²SCAN single point with band energies (8 atoms, 60 k-points, bands at 15 k-points): 7 s on 4 vCPUs (AMD EPYC 9R45).", "Our DFT code, HSE06 single point with band energies (8 atoms, 108 k-points, bands at 2 k-points): 58 s on 16 vCPUs (AMD EPYC).", "Our DFT code, r²SCAN single point with band energies (8 atoms, 108 k-points, bands at 4 k-points): 9 s on 4 vCPUs (AMD EPYC).", "Our DFT code, r²SCAN DFPT Γ-point phonons, permittivity and Born charges with their ground state (8 atoms, 128 k-points, further k-points of its own for the field's response): 31 s on 16 vCPUs (AMD EPYC).", "Our DFT code, r²SCAN DFPT Γ-point phonons with their ground state (8 atoms, 500 k-points): 40 s on 16 vCPUs (AMD EPYC).", "pydefect, finite-size charge corrections, 19 runs: 2 to 5 s each on 4 vCPUs, summing to 52 s.", "Its runs, timed or not, include those on the perfect crystal, and the semilocal search for the defect's structures."]}}